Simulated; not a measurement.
{"formula": "CaCu2BS4", "space_group": "I-42m", "property": "electric field gradients and quadrupole couplings", "method": {"name": "r²SCAN", "program": "dft", "known_error": "In our tests on 74 crystals, 83 quadrupole couplings of various elements lay typically 10% from the measured ones, and within 25% four times in five, though small ones can be far off."}, "notes": ["The gradients are for atoms at rest. Vzz is the tensor's principal value of largest size. A coupling is the size of eQVzz/h, for the isotope's tabulated quadrupole moment Q (Stone, IAEA, INDC(NDS)-0833, 2021)."], "caution": "Some of these results are doubtful; see the notes after them.", "values": {"sites": {"Ca": {"Vzz_1e21_V_per_m2": 0.6, "asymmetry": 0.0, "isotope": "43Ca", "quadrupole_coupling_size_MHz": 0.587, "highest_NQR_line_MHz": 0.126}, "Cu": {"Vzz_1e21_V_per_m2": 1.67, "asymmetry": 0.0, "Vzz_axis": "along c", "isotope": "63Cu", "quadrupole_coupling_size_MHz": 8.91, "highest_NQR_line_MHz": 4.45}, "B": {"Vzz_1e21_V_per_m2": 0.16, "asymmetry": 0.0, "isotope": "11B", "quadrupole_coupling_size_MHz": 0.156, "highest_NQR_line_MHz": 0.078}, "S": {"Vzz_1e21_V_per_m2": -9.52, "asymmetry": 0.43, "isotope": "33S", "quadrupole_coupling_size_MHz": 16.0, "highest_NQR_line_MHz": 8.24}}}, "structure": {"cell": {"a": 6.021, "c": 7.351}, "sites": [["Ca", "2a", 0, 0, 0], ["Cu", "4d", 0, 0.5, 0.25], ["B", "2b", 0, 0, 0.5], ["S", "8i", 0.1864, 0.1864, 0.3531]], "relaxed_in": "r²SCAN", "starting_structure": "a calculated one from the Alexandria database"}, "ground_state": {"method": "r²SCAN", "program": "dft", "energy_above_hull_meV_per_atom": 36, "magnetic_order": "none"}, "notes_on_the_results": {"notes": ["By Löwdin's projections, Cu's d orbitals hold 9.69 electrons, and dxy + dx²−y² − (dxz + dyz)/2 − dz² is −0.15, with z along the axis of Vzz. These counts move charge from anions to cations, so they compare only between sites with like neighbours, and to about 0.03 electron. A positive imbalance makes Vzz more positive, but uneven p orbitals, which aren't counted, often outweigh it.", "At Ca, B and S, a coarser mesh of k-points may change the gradient by up to a quarter, or by 0.04 × 10²¹ V/m² where it is small."]}, "run_times": {"this_property": ["r²SCAN single point with electric field gradients (8 atoms, 15×15×15 k-mesh): 17 s on 16 vCPUs (AMD EPYC).", "r²SCAN single point with electric field gradients (8 atoms, 1,536 k-points): 31 s on 4 vCPUs (AMD EPYC).", "r²SCAN single point (8 atoms, 9×9×9 k-mesh): 23 s on 4 vCPUs (AMD EPYC).", "Together these used 8.1 vCPU-minutes."]}}